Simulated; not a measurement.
{"formula": "NaAgRe2O8", "space_group": "C2/m", "property": "effective masses", "method": {"name": "r²SCAN+rVV10 without spin–orbit coupling or phonons, as the bare bands' conductivity masses, averaged over each edge's carriers at 300 K", "program": "The DFT code and BoltzTraP2 26.3.1"}, "notes": ["A carrier's mass is the harmonic mean over directions.", "The distance to the next band is the least at one k-point, among the states within 0.1 eV of the edge.", "Spin–orbit coupling on its heavy atoms can change the masses markedly.", "Coordinates of k are in the reciprocal axes of the conventional cell.", "The remaining notes are on the crystal's structure and ground state.", "r²SCAN+rVV10 puts Cu's and Ag's filled d levels too high, so such a compound's gap is typically 0.8 to 1.5 eV too narrow, and can close."], "caution": "Some of these results are doubtful; see the notes after them.", "values": {"electron_mass_mₑ": 4.2, "electron_masses_by_direction_mₑ": {"along b": 3.8, "at 20° from a": 3.8, "at 20° from the normal to the ab plane": 5.4}, "electron_density_of_states_mass_mₑ": 6.0, "effective_density_of_conduction_states_at_300_K_per_cm3": 3.7e+20, "conduction_bottom_at": "zone-boundary point k = (0.5, 0.5, −0.5)", "distance_to_the_next_conduction_band_eV": 0.24, "hole_mass_mₑ": 5.4, "hole_masses_by_direction_mₑ": {"along a": 2.8, "along b": 5.7, "normal to the ab plane": 49}, "hole_density_of_states_mass_mₑ": 7.9, "effective_density_of_valence_states_at_300_K_per_cm3": 5.5e+20, "valence_top_at": "zone-boundary point k = (1, 0, −0.5)", "distance_to_the_next_valence_band_eV": 0.05}, "structure": {"cell": {"a": 10.658, "b": 5.976, "c": 5.889, "beta": 108.29}, "sites": [["Na", "2a", 0, 0, 0], ["Ag", "2d", 0, 0.5, 0.5], ["Re", "4i", 0.2024, 0, 0.6826], ["O", "4i", 0.1504, 0, 0.3731], ["O", "4i", 0.3731, 0, 0.7805], ["O", "8j", 0.1364, 0.233, 0.7797]], "relaxed_in": "r²SCAN+rVV10", "starting_structure": "a calculated one from the Alexandria database"}, "ground_state": {"method": "r²SCAN+rVV10", "program": "dft", "energy_above_hull_meV_per_atom": 73, "magnetic_order": "none"}, "notes_on_the_results": {"notes": ["The remaining notes are on the crystal's structure and ground state.", "The crystal's relaxation moved far from the starting structure.", "The crystal's strongest bonds, judged by their lengths, formed layers before its relaxation, and now form a three-dimensional network."], "on_the_method": {"known_error": "We have no test on bands as narrow as its electrons' and holes', whose masses depend strongly on the functional, and whose real carriers often hop as small polarons."}}, "run_times": {"this_property": ["r²SCAN+rVV10 single point with band energies, 4 runs (12 atoms, 60 k-points): from 6 s (bands at 95 k-points) to 25 s (bands at 320 k-points) on 16 vCPUs (Intel Xeon), summing to 58 s.", "r²SCAN+rVV10 single point with band energies (12 atoms, 60 k-points, bands at 35 k-points): 13 s on 4 vCPUs (Intel Xeon).", "BoltzTraP2, band interpolation and Boltzmann transport (12 atoms, 5 bands, 381 irreducible k-points): 8 s on 4 vCPUs (AMD EPYC).", "Together these used 17 vCPU-minutes."]}}